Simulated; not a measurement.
{"formula": "Sr2YReO6", "space_group": "P2_1/c", "property": "electric field gradients and quadrupole couplings", "method": {"name": "r²SCAN", "program": "dft", "known_error": "In our tests on 74 crystals, none a known magnet or with a U, 83 quadrupole couplings lay typically 10% from the measured ones, but small ones can be far off, and in four salts with nearly degenerate d orbitals Fe's Mössbauer splittings were mostly 1.6 to 3 times too large."}, "notes": ["The gradients are for atoms at rest. Vzz is the tensor's principal value of largest size. A coupling is the size of eQVzz/h, for the isotope's tabulated quadrupole moment Q (Stone, IAEA, INDC(NDS)-0833, 2021). A site's number counts its element's sites in the structure's order. The gradients are calculated with harder PAW data than usual, which can change the gradients at elements other than Re by about a tenth.", "Spin–orbit coupling is left out, which can move the gradients at and beside Re. In our tests it moved some heavy elements' by next to nothing, and Bi's in Bi₂Se₃ by over half.", "The remaining notes are on the crystal's structure and ground state.", "The magnetic orders were compared without spin–orbit coupling, which is strong on Re, and can change which is lowest.", "r²SCAN can choose the wrong magnetic order, or give one to a crystal that really has none."], "caution": "The crystal's structure or ground state is in some doubt; see the notes after the results.", "values": {"sites": {"Sr": {"Vzz_1e21_V_per_m2": -3.86, "asymmetry": 0.66, "isotope": "87Sr", "quadrupole_coupling_size_MHz": 28.5, "highest_NQR_line_MHz": 4.58}, "Y": {"Vzz_1e21_V_per_m2": -4.38, "asymmetry": 0.32}, "Re": {"Vzz_1e21_V_per_m2": -20.0, "asymmetry": 0.05, "Vzz_axis": "towards a neighbouring O", "isotope": "187Re", "quadrupole_coupling_size_MHz": 936, "highest_NQR_line_MHz": 281}, "O1": {"Vzz_1e21_V_per_m2": -2.75, "asymmetry": 0.67, "isotope": "17O", "quadrupole_coupling_size_MHz": 1.7, "highest_NQR_line_MHz": 0.476}, "O2": {"Vzz_1e21_V_per_m2": 3.7, "asymmetry": 0.47, "isotope": "17O", "quadrupole_coupling_size_MHz": 2.29, "highest_NQR_line_MHz": 0.661}, "O3": {"Vzz_1e21_V_per_m2": -2.98, "asymmetry": 0.76, "isotope": "17O", "quadrupole_coupling_size_MHz": 1.84, "highest_NQR_line_MHz": 0.507}}}, "structure": {"cell": {"a": 5.817, "b": 5.843, "c": 10, "beta": 125.44}, "sites": [["Sr", "4e", 0.2603, 0.0323, 0.75], ["Y", "2a", 0, 0, 0], ["Re", "2d", 0.5, 0, 0.5], ["O", "4e", 0.1923, 0.0162, 0.2682], ["O", "4e", 0.2719, 0.7074, 0.0416], ["O", "4e", 0.3418, 0.2361, 0.041]], "relaxed_in": "r²SCAN", "starting_structure": "a calculated one from the Alexandria database"}, "ground_state": {"method": "r²SCAN", "program": "dft", "energy_above_hull_meV_per_atom": 19, "magnetic_order": "antiferromagnetic"}, "notes_on_the_results": {"notes": ["Among the atoms of Re, Vzz lies along 2 different directions.", "By Löwdin's projections, Re's d orbitals hold 4.75 electrons, and dxy + dx²−y² − (dxz + dyz)/2 − dz² is −0.48, with z along the axis of Vzz. These counts move charge from anions to cations, so they compare only between sites with like neighbours, and to about 0.03 electron. A positive imbalance makes Vzz more positive, but uneven p orbitals, which aren't counted, often outweigh it.", "The gradients are those of the magnetic state, whose order, uneven filling of the orbitals or slight distortion can give a site a gradient or an asymmetry that the structure's symmetry forbids. Where it makes a site's atoms differ, the largest is given. Vzz runs from −20.0 to −18.5 at Re, from −4.38 to −3.78 at Y, from −2.75 to −2.60 at O1 and from −2.98 to −2.87 at O3. An NQR line leaves out the hyperfine field of that order, which would split it.", "The remaining notes are on the crystal's structure and ground state.", "The ground state's band edges weren't searched for again with spin–orbit coupling, so its gap with that may be too wide.", "Without a U, the gap in r²SCAN of a compound with moments on an open d shell can be several times too narrow."]}, "run_times": {"this_property": ["r²SCAN single point with electric field gradients (40 atoms, 96 k-points, spin-polarised, 800 eV cutoff): 6.2 min on 16 vCPUs (Intel Xeon).", "r²SCAN single point (40 atoms, 96 k-points, spin-polarised): 2.3 min on 16 vCPUs (Intel Xeon).", "Together these used 2.3 vCPU-hours."]}}